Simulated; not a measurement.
{"formula": "ZnBe2S3", "space_group": "Fdd2", "property": "point defect", "of": {"defect": "Be vacancy", "site": ["Be", "8a", 0, 0, 0.4999]}, "method": {"name": "HSE06 supercell at one k-point, with the atoms held where r²SCAN left them after a search in PBEsol, and corrected for its size", "program": "VASP 6.6.1, with our DFT code for the band gap and the permittivities, and pydefect 0.10.1 for the correction", "known_error": "This sort of defect wasn't checked systematically, but donors' levels deeper than 0.1 eV were 0.3 eV from measured ones on average, and anion vacancies' 0.5 eV; it binds localised holes less deeply than our study in r²SCAN, by up to 2 eV in the widest gaps."}, "notes": ["At a charge of 0 or above, the vacancy's holes can bond the anions around it in many ways. So further starting structures brought those anions together, or moved one towards the empty site. The most promising new structures, if any, were also relaxed in r²SCAN, and count where it finds them clearly lower. A still lower one isn't ruled out.", "Only the nearest neighbours are listed, so longer bonds may be left out.", "The remaining notes are on the crystal's structure and ground state.", "The gap in r²SCAN is typically 20 to 30% too narrow, by our tests."], "caution": "Some of these results are doubtful; see the notes after them.", "structure": {"cell": {"a": 7.148, "b": 21.424, "c": 10.031}, "sites": [["Zn", "16b", 0.0017, 0.1696, 0], ["Be", "8a", 0, 0, 0.0005], ["Be", "8a", 0, 0, 0.4999], ["Be", "16b", 0.0009, 0.1656, 0.4991], ["S", "16b", 0.0018, 0.2576, 0.1332], ["S", "16b", 0.0161, 0.4212, 0.6233], ["S", "16b", 0.0162, 0.0825, 0.6174]], "relaxed_in": "r²SCAN", "starting_structure": "a calculated one from the Alexandria database"}, "values": {"host_band_gap_eV": 4.1, "stable_charges": null, "transition_levels": [{"charges": "+2/0", "above_valence_band_eV": null, "below_conduction_band_eV": null}, {"charges": "0/-2", "above_valence_band_eV": 1.18, "below_conduction_band_eV": 2.93}]}, "ground_state": {"method": "r²SCAN", "program": "our DFT code", "energy_above_hull_meV_per_atom": 19, "magnetic_order": "none"}, "notes_on_the_results": {"notes": ["Charges from +4 to −2 were calculated, in a supercell of 72 atoms whose images lie 10.0 Å apart. There, at one mean-value k-point, away from Γ, VASP relaxed 41 defect structures with PBEsol, and then, with r²SCAN, the best at each charge that the defect held. A relaxation stops, often at its first step in the second functional, once it is predicted to gain under 4 meV more in the first or 8 meV in the second, and that gain is counted. One that runs out of steps may have up to 50 meV left. The size correction (after Kumagai and Oba) uses a static permittivity of 7.7 to 7.8 by axis. Of three sites it is on the one that is lowest at a charge of −2, by 0.13 and 0.16 eV in PBEsol. Its other charges were started only there, and on another site its levels may differ.", "VASP then ran HSE06 on five of the defect's structures and on the perfect cell, with the atoms held. Those are the states that were stable in r²SCAN or might become so, and the hybrid hasn't tested any other charge. The valence-band top is the perfect cell's highest level, moved by r²SCAN's step from its k-point to the true top, and the gap of 4.1 eV is HSE06's by our DFT code.", "As the Fermi level rises through the gap, the defect's charge seems to go from +2 to 0, then −2. (+2/0) isn't settled: at a charge of +1, no state was found that holds its electron, but with a calculated band mass of 0.39 free-electron masses that would be bound too tightly for a hydrogen-like model. Whatever that state's energy, the charges +2 and 0 cross 0.60 eV above the valence-band top and 3.50 eV below the conduction-band bottom. The charge of 0 may not be stable at all, since the state at a charge of +1 may lie lower. (0/−2) lies 1.18 eV above the valence-band top and 2.93 eV below the conduction-band bottom. It takes more than one electron at once, but there the charge −1 lies 0.03 eV higher, so near that a negative U isn't shown.", "Counting from the valence-band top, the study from r²SCAN's energies, in the same gap, has (+2/0) unsettled at 0.58 eV; (0/−1) unsettled at 0.72 eV; (−1/−2) at 1.53 eV. That study's energy at a charge of −1 isn't plain r²SCAN's, whose self-interaction tends to spread a carrier. The trapped hole's energy is taken from its orbital, as calculated in the same structure without that carrier.", "At a charge of −2, its 4 nearest S (at first 2.14 Å away) move about 0.1 Å outwards. At a charge of 0, one S atom nearby moves 1.0 Å, and then has 1 S at 2.14 Å, 1 Be at 2.19 Å and 1 Zn at 2.37 Å. At a charge of +2, one S atom nearby moves 1.8 Å, into the empty site, and then has 2 S at 2.09 Å.", "With self-interaction taken out, the study in r²SCAN traps a hole 1.53 eV from the valence-band top, at a charge of −1. Methods can differ by half an eV or more on such a carrier, even on one structure.", "HSE06 often makes so wide a gap too narrow, by a few tenths of an eV or, in the widest, by over 2 eV, so levels may lie further from one edge or both than is given, and one just inside the true gap may be missed."]}, "run_times": {"this_property": ["Our DFT code, r²SCAN single point (24 atoms, 32 k-points): 13 s on 4 vCPUs (Intel Xeon).", "Our DFT code, HSE06 single point with band energies (24 atoms, 15 k-points, bands at 1 k-point): 45 s on 16 vCPUs (AMD EPYC).", "Our DFT code, r²SCAN single point with band energies (24 atoms, 63 k-points, bands at 4 k-points): 18 s on 4 vCPUs (Intel Xeon).", "Our DFT code, r²SCAN DFPT Γ-point phonons, permittivity and Born charges with their ground state (24 atoms, 32 k-points, further k-points of its own for the field's response): 78 s on 16 vCPUs (AMD EPYC).", "pydefect, finite-size charge corrections, 49 runs: 2 to 9 s each on 4 vCPUs (AMD EPYC), summing to 2.9 min.", "Its runs, timed or not, include those on the perfect crystal, and the semilocal search for the defect's structures."]}}